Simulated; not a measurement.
{"formula": "NaBiGeO4", "space_group": "Pnma", "property": "electric field gradients and quadrupole couplings", "method": {"name": "r²SCAN", "program": "dft", "known_error": "In our tests on 74 crystals, 83 quadrupole couplings of various elements lay typically 10% from the measured ones, and within 25% four times in five, though small ones can be far off."}, "notes": ["The gradients are for atoms at rest. Vzz is the tensor's principal value of largest size. A coupling is the size of eQVzz/h, for the isotope's tabulated quadrupole moment Q (Stone, IAEA, INDC(NDS)-0833, 2021, and for Bi arXiv:2503.19488). A site's number counts its element's sites in the structure's order. The gradients are calculated with harder PAW data than usual, which can change the gradients at elements other than Bi by about a tenth.", "Spin–orbit coupling is left out, which can move the gradients at and beside Bi. In our tests it moved some heavy elements' by next to nothing, and Bi's in Bi₂Se₃ by over half.", "The remaining notes are on the crystal's structure and ground state.", "With spin–orbit coupling a gap in r²SCAN is usually too narrow, so it needn't be nearer the real one than the gap without."], "caution": "Some of these results are doubtful; see the notes after them.", "structure": {"cell": {"a": 11.226, "b": 6.966, "c": 5.238}, "sites": [["Na", "4a", 0, 0, 0], ["Bi", "4c", 0.2223, 0.25, 0.4823], ["Ge", "4c", 0.4067, 0.25, 0.9277], ["O", "4c", 0.0491, 0.25, 0.7105], ["O", "4c", 0.4088, 0.25, 0.2573], ["O", "8d", 0.1749, 0.5604, 0.2766]], "relaxed_in": "r²SCAN", "starting_structure": "a guess, made by putting other elements into another crystal's structure, and relaxing or resizing it with learned potentials"}, "values": {"sites": {"Na": {"Vzz_1e21_V_per_m2": 1.01, "asymmetry": 0.47, "isotope": "23Na", "quadrupole_coupling_size_MHz": 2.53, "highest_NQR_line_MHz": 1.31}, "Bi": {"Vzz_1e21_V_per_m2": 14.1, "asymmetry": 0.6, "Vzz_axis": "along b", "isotope": "209Bi", "quadrupole_coupling_size_MHz": 144, "highest_NQR_line_MHz": 23.3}, "Ge": {"Vzz_1e21_V_per_m2": 6.99, "asymmetry": 0.87, "isotope": "73Ge", "quadrupole_coupling_size_MHz": 33.1, "highest_NQR_line_MHz": 5.17}, "O1": {"Vzz_1e21_V_per_m2": 9.05, "asymmetry": 0.25, "isotope": "17O", "quadrupole_coupling_size_MHz": 5.6, "highest_NQR_line_MHz": 1.66}, "O2": {"Vzz_1e21_V_per_m2": 9.24, "asymmetry": 0.32, "isotope": "17O", "quadrupole_coupling_size_MHz": 5.72, "highest_NQR_line_MHz": 1.68}, "O3": {"Vzz_1e21_V_per_m2": -7.02, "asymmetry": 0.84, "isotope": "17O", "quadrupole_coupling_size_MHz": 4.35, "highest_NQR_line_MHz": 1.18}}}, "ground_state": {"method": "r²SCAN", "program": "dft", "energy_above_hull_meV_per_atom": 1, "magnetic_order": "none"}, "notes_on_the_results": {"notes": ["By Löwdin's projections, Bi's p orbital along the axis of Vzz holds 0.50 electrons, and the two across it 0.51 each on average. These counts move charge from anions to cations, so they compare only between sites with like neighbours, and to about 0.03 electron. In our tests an imbalance of under 0.2 electron followed the gradient poorly.", "Where the asymmetry is near 1, Vzz's sign and axis say little.", "The remaining notes are on the crystal's structure and ground state.", "Without spin–orbit coupling, a wide gap in r²SCAN of an oxide of Bi is typically within about 10% of the measured edge of absorption."]}, "run_times": {"this_property": ["r²SCAN single point with electric field gradients (28 atoms, 108 k-points, 800 eV cutoff): 55 s on 16 vCPUs (Intel Xeon).", "r²SCAN single point (28 atoms, 108 k-points): 25 s on 16 vCPUs (Intel Xeon).", "Together these used 21 vCPU-minutes."]}}